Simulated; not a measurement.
{"what": "The passage of one He atom from the gas through monolayer 1H-MoSe₂ with a vacancy of one Mo and three of its Se neighbours (cut from the upper face).", "series": ["Gases through monolayer 1H-MoSe₂ with a vacancy of one Mo and three of its Se neighbours (cut from the upper face) (the gas changes)", "He through openings in monolayer 1H-MoSe₂ (the opening changes)"], "method": "Plane-wave PAW DFT in VASP 6.6.1, with Gaussian smearing of 0.01 eV, and a correction of the energy for the cell's dipole. Structures, and every value that names no other method, are from r²SCAN+rVV10 on Γ alone, at its own lattice constant. Structures, paths and vibrations are on quicker settings (450 eV, coarser grids and softer datasets), and the values under energies are single points at 500 eV. At each minimum and top the next lower total moment was tried too. So was the next higher, if the free guest and the empty sheet have that much, if moments were opposed, or if the gap for turning a spin was under 1.2 eV. Where a low-lying state had two or more unpaired electrons on separate atoms, one start with those opposed was tried as well. The values of HSE06+D3(BJ), rev-vdW-DF2, RPBE+D3(0) are single points at those structures, from r²SCAN+rVV10's lowest spin state and any of another total within 0.4 eV, and not their own minima or saddles. HSE06's coarse exchange grid moves a helium atom's energy with its place, so each of its values counts from the lone atom at that same place. D3 is added by the library dftd3, with no three-body term. Each value under energies includes the change that r²SCAN+rVV10 gave on a shifted 2×2 k-mesh. The periodic cell is neutral, with one guest, and the sheet free-standing, with no substrate or field. Spin is collinear, with no spin–orbit coupling. Energies are static, with no zero-point or thermal terms, except where they say so.", "search": "The learned potential PET-MAD-S 1.6 proposed the structures. It relaxed the gas from 36 random places and turns within the sheet, each at a fixed height and within 2.1 Å of the defect's middle, and from ten above it. From 5 of the lowest of those in which the gas and the sheet stayed whole, it pulled the gas out to both sides, which gave 5 whole ways through. r²SCAN+rVV10 followed the lowest from end to end, by our own optimiser: each image was relaxed across the path, with a spring to its proposed place, and the saddles of any highest humps were then converged with no spring. A saddle's order was tested only in the gas's own vibrations. Minima were relaxed in r²SCAN+rVV10 with every atom free and the cell fixed. No way was tried on which the gas comes out in pieces or changes atoms with the sheet, and reactions weren't searched for, so a lower route or minimum may exist.", "lab_check": "This kind missed four of its five marks against measurements, in r²SCAN+rVV10, one of them only for want of two rates. The barriers out of bilayer silica's cage for Ar, Kr and Xe are 1% under, 11% over and 22% over those that we infer from release temperatures on Ru (Zhong et al., Adv. Funct. Mater. 29, 1806583), so their rise from Ar to Xe is 57% too steep. Ten wells on graphene are 19% deeper in all than values scaled from graphite's, and neon's twice as deep. Three wells' heights are within 4%. Of twelve measured limits on rates through perfect sheets, ten are met, and for two we have no rate. We found no measured barrier for a known vacancy, boundary or hole, so those are unchecked.", "known_errors": "The search can miss a lower path or minimum. Eight random cases were searched again, harder and from another seed: seven gave the same within 2 meV, and one a top 16% higher. In cells 1.8 times as large, three cases on graphene and h-BN had tops and wells within 7%. The other functionals are at the main one's lattice constant, so part of their spread is strain. In graphene and h-BN, RPBE gains about 0.8 eV for each Å by which the sheet's bonds lengthen in all, which can be most of a low barrier, and rev-vdW-DF2 a third of that. On the chalcogenides that turns the relaxations' noise into up to 0.01 eV, or all of helium's well. ", "definitions": "Energies count from the free, relaxed gas and the empty sheet, unless they say otherwise. The path runs from above the sheet to below it. A height is that of the gas's centre of mass over the sheet's middle plane, as that lies about the opening. A well is a minimum in which the gas is whole, and none of its atoms lies within 1.2 times their covalent radii's sum of one of the sheet's. A minimum that fails that test counts as bonded, but for a noble gas's. The energy that is simply called the well's is that of the lowest before the path's first hump, or where the faces are alike, of any deeper one after its last, whose mirror image would come first. One within the opening is any between the first and last humps, and can lie outside the sheet. The contacts are the shortest, and the tightest for the atoms' covalent radii, and needn't be whole shells. An element's widening is the mean move, away from the gas and within the sheet's plane, of its atom that is nearest to the gas and any up to 0.3 Å further.", "empty_sheet": {"cell": "Mo26Se51", "lattice_constant_A": 3.308, "faces_are_alike": false, "widest_straight_channel_radius_to_the_nuclei_A": 1.81, "cell_moment_muB": 0, "gap_between_the_cells_levels_at_Γ_eV": {"r²SCAN+rVV10": 0.89, "HSE06+D3(BJ)": 1.3}, "about": "It was relaxed from the lowest form that an earlier search, in our DFT code, had found from starts near the plain cut. One whose atoms have hopped to other sites could be lower.", "largest_move_as_the_opening_relaxed_A": 2.61, "rebuilt": "The form that is used here has moved one Se from a height of -1.7 to 0.9 Å."}, "free_gas": {"moment_muB": 0}, "energies": {"top_over_the_free_gas_eV": {"r²SCAN+rVV10": 1.62, "HSE06+D3(BJ)": 1.27, "rev-vdW-DF2": 1.72, "RPBE+D3(0)": 1.82}, "well_over_the_free_gas_eV": {"r²SCAN+rVV10": -0.018, "HSE06+D3(BJ)": -0.033, "rev-vdW-DF2": -0.025, "RPBE+D3(0)": -0.031}, "top_over_the_well_eV": {"r²SCAN+rVV10": 1.64, "HSE06+D3(BJ)": 1.31, "rev-vdW-DF2": 1.75, "RPBE+D3(0)": 1.85}}, "the_gas's_vibrations_per_cm": {"about": "Harmonic, with the sheet held still, and negative where imaginary. Those under about 100 are within the noise.", "at_the_top": [405, 620], "along_the_path": -236}, "what_zero_point_energy_would_add_to_the_top_eV": 0.064, "rates": {"about": "Passages a second through one opening, from the gas at 1 bar, by harmonic transition-state theory with no tunnelling: the prefactor times exp(−top/kT). The prefactor has the ideal gas's free energy, and its vibrations and zero-point energy, free and at the top, with the sheet held still and soft or imaginary modes taken as at least 50 cm⁻¹. It counts one saddle, however many alike there are, and assumes that the opening is empty, so it's rough, by a factor of ten or more. A method whose rate would exceed that at which the gas arrives at the channel is left out.", "at_25_C": {"the_gas's_entropy_J_per_mol_K": 126, "log10_of_arrivals_per_s": 8.9, "log10_of_the_prefactor_per_s": 6.3, "log10_of_the_rate_per_s": {"r²SCAN+rVV10": -21.1, "HSE06+D3(BJ)": -15.2, "rev-vdW-DF2": -22.8, "RPBE+D3(0)": -24.5}, "spread_in_decades": 9.3}, "at_400_C": {"the_gas's_entropy_J_per_mol_K": 143, "log10_of_arrivals_per_s": 8.7, "log10_of_the_prefactor_per_s": 6.7, "log10_of_the_rate_per_s": {"r²SCAN+rVV10": -5.5, "HSE06+D3(BJ)": -2.9, "rev-vdW-DF2": -6.2, "RPBE+D3(0)": -7.0}, "spread_in_decades": 4.1}}, "well_before_the_top": {"height_A": 3.68, "from_the_axis_A": 1.85, "closest_contacts_A": ["He to Se 3.82", "He to Se 3.92", "He to Se 3.94", "He to Se 3.99", "He to Se 4.03", "He to Mo 4.38"], "bader_charge_e": -0.01, "largest_move_of_a_sheet_atom_A": 0.01, "cell_moment_muB": 0, "gap_between_the_cells_levels_at_Γ_eV": {"r²SCAN+rVV10": 0.89, "HSE06+D3(BJ)": 1.3}}, "top_of_the_path": {"height_A": -0.43, "from_the_axis_A": 0.32, "closest_contacts_A": ["He to Se 2.47", "He to Se 2.47", "He to Se 2.48", "He to Mo 3.17", "He to Mo 3.18"], "bader_charge_e": -0.07, "widening_A": {"Se": 0.32, "Mo": 0.06}, "largest_move_of_a_sheet_atom_A": 0.86, "cell_moment_muB": 0, "largest_opposed_moments_in_the_atoms'_spheres_muB": {"r²SCAN+rVV10": [0.64, -0.63], "HSE06+D3(BJ)": [0.8, -0.8], "RPBE+D3(0)": [0.32, -0.32]}, "gap_between_the_cells_levels_at_Γ_eV": {"r²SCAN+rVV10": 0.61, "HSE06+D3(BJ)": 1.14}, "energy_of_deforming_the_sheet_alone_eV": 0.79}, "path": {"about": "In r²SCAN+rVV10 on the quicker settings and the coarser mesh, with the smearing's entropy. Here energies count from the first image, in which the gas is already near the sheet, at about -0.01 eV from the free gas. The images include the saddles that were climbed. The others are only roughly relaxed, on springs, and can lie a few per cent over those. Of two humps that mirror each other only one was climbed. ", "images_eV": [0.0, 0.0, 0.03, 0.09, 0.19, 0.34, 0.58, 0.96, 1.4, 1.74, 1.68, 1.53, 1.06, 0.56, 0.21, 0.05, 0.0, -0.01, 0.0], "saddles": [{"height_A": -0.43, "eV": 1.68}]}, "structures": {"about": "Cartesian positions in Å, from r²SCAN+rVV10, of the guest and then of 24 of the sheet's atoms about its way.", "cell": [[14.884, 8.593, 0.0], [-14.884, 8.593, 0.0], [0.0, 0.0, 17.0]], "empty": ["Mo 3.38 0.04 -0.09", "Se 4.93 -0.96 1.61", "Se -3.30 1.85 1.64", "Se -3.29 1.95 -1.73", "Se 1.49 -0.78 -1.32", "Mo -1.70 2.83 -0.02", "Se 0.00 1.38 0.90", "Se -1.67 4.69 1.65", "Se -1.63 4.73 -1.67", "Mo 1.70 2.83 -0.02", "Se 3.30 1.85 1.64", "Se 3.29 1.95 -1.73", "Se 1.67 4.69 1.65", "Se 1.63 4.73 -1.67", "Mo -1.67 -2.89 -0.21", "Se 0.00 -3.61 1.54", "Se 0.00 -3.85 -1.81", "Mo 1.67 -2.89 -0.21", "Se 3.24 -3.75 1.56", "Se -3.24 -3.75 1.56", "Se -4.93 -0.96 1.61", "Se -4.98 -0.91 -1.74", "Mo -3.38 0.04 -0.09", "Se -1.49 -0.78 -1.32"], "well_before_the_top": ["He -1.58 -0.95 3.78", "Mo 3.38 0.04 -0.09", "Se 4.93 -0.96 1.61", "Se -3.30 1.85 1.64", "Se -3.29 1.95 -1.73", "Se 1.49 -0.78 -1.32", "Mo -1.70 2.83 -0.02", "Se 0.00 1.38 0.90", "Se -1.67 4.69 1.65", "Se -1.63 4.73 -1.67", "Mo 1.69 2.83 -0.02", "Se 3.30 1.85 1.64", "Se 3.29 1.95 -1.73", "Se 1.67 4.69 1.65", "Se 1.63 4.73 -1.67", "Mo -1.67 -2.89 -0.21", "Se 0.00 -3.61 1.54", "Se 0.00 -3.85 -1.81", "Mo 1.67 -2.89 -0.21", "Se 3.24 -3.75 1.56", "Se -3.24 -3.75 1.56", "Se -4.93 -0.96 1.62", "Se -4.98 -0.91 -1.74", "Mo -3.38 0.04 -0.09", "Se -1.49 -0.78 -1.32"], "top_of_the_path": ["He -0.01 0.32 -0.33", "Mo 3.40 -0.10 -0.18", "Se 4.93 -1.02 1.58", "Se -3.27 1.74 1.61", "Se -3.12 1.97 -1.63", "Se 1.66 -0.93 -1.65", "Mo -1.60 3.00 0.18", "Se 0.00 1.87 1.61", "Se -1.70 4.85 1.79", "Se -1.59 4.78 -1.59", "Mo 1.61 3.00 0.18", "Se 3.27 1.74 1.62", "Se 3.12 1.97 -1.63", "Se 1.70 4.85 1.79", "Se 1.59 4.78 -1.59", "Mo -1.75 -2.92 -0.31", "Se 0.00 -3.54 1.42", "Se 0.00 -3.86 -1.88", "Mo 1.75 -2.92 -0.31", "Se 3.27 -3.75 1.52", "Se -3.27 -3.75 1.52", "Se -4.92 -1.02 1.58", "Se -5.05 -0.95 -1.81", "Mo -3.40 -0.10 -0.18", "Se -1.67 -0.93 -1.66"]}, "run_times": ["r²SCAN+rVV10 relaxations of the perfect sheet's unit in VASP, at eight lattice constants (3 atoms): 997 s on 32 vCPUs (AMD EPYC).", "r²SCAN+rVV10 relaxation in VASP, with any trials of other spin states, 5 runs (77 to 78 atoms): 1,430 to 2,747 s each on 32 vCPUs (AMD EPYC, Intel Xeon).", "a search for resting places and paths, by the learned potential PET-MAD-S 1.6 (78 atoms): 300 s on 8 vCPUs (Intel Xeon).", "r²SCAN+rVV10 relaxation of one image across its path, in VASP, 19 runs (78 atoms): 510 to 1,268 s each on 16 vCPUs (AMD EPYC, Intel Xeon).", "r²SCAN+rVV10 search for a saddle in VASP, with the guest's vibrations and any trials of other spin states there (78 atoms): 8,146 s on 32 vCPUs (AMD EPYC).", "single points in VASP, with any trials of other spin states, by r²SCAN+rVV10, rev-vdW-DF2, RPBE+D3(0), 3 runs (77 to 78 atoms): 9,950 to 22,765 s each on 16 vCPUs (AMD EPYC).", "single points in VASP, with any trials of other spin states, by r²SCAN+rVV10, HSE06+D3(BJ), 3 runs (77 to 78 atoms): 4,326 to 16,081 s each on 32 vCPUs (AMD EPYC).", "single points in VASP, with any trials of other spin states, by r²SCAN+rVV10, HSE06+D3(BJ), 3 runs (1 atoms): 228 to 246 s each on 8 vCPUs (AMD EPYC).", "single points in VASP, with any trials of other spin states, by r²SCAN+rVV10 (77 atoms): 19,340 s on 16 vCPUs (AMD EPYC).", "single points in VASP, with any trials of other spin states, by r²SCAN+rVV10, rev-vdW-DF2, RPBE+D3(0) (1 atoms): 291 s on 8 vCPUs (AMD EPYC).", "single points in VASP, with any trials of other spin states, by r²SCAN+rVV10 (1 atoms): 49 s on 8 vCPUs (AMD EPYC)."]}